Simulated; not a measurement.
{"formula": "Na2Mn2VSe4", "space_group": "C2/m", "property": "band gap", "method": {"name": "HSE06, without phonons or spin–orbit coupling", "program": "dft", "known_error": "In our tests on 44 magnetic insulators of 3d metals, HSE06 missed the measured gap, mostly an edge of absorption, by 0.7 eV on average, and was usually too wide."}, "notes": ["Whether the gap is direct is judged in the zone of the magnetic cell, which is twice as large as the crystal's primitive cell and folds its bands.", "HSE06 can open a false gap in a magnetic chalcogenide, pnictide or intermetallic compound of V, Cr, Fe, Co or Ni that is really a metal, or make a real gap far too wide: in one of our tests three times the measured one.", "Excitations within a partly filled d shell can absorb light far below this gap.", "The remaining notes are on the crystal's structure and ground state.", "r²SCAN can choose the wrong magnetic order, or give one to a crystal that really has none."], "structure": {"cell": {"a": 14.464, "b": 3.939, "c": 7.443, "beta": 112.09}, "sites": [["Na", "4i", 0.1253, 0, 0.5402], ["Mn", "4i", 0.329, 0, 0.0244], ["V", "2a", 0, 0, 0], ["Se", "4i", 0.2092, 0, 0.203], ["Se", "4i", 0.4999, 0, 0.7537]], "relaxed_in": "r²SCAN", "starting_structure": "a calculated one from the Alexandria database"}, "values": {"band_gap_eV": 2.6, "gap_type": "indirect, but nearly direct", "least_direct_gap_eV": 2.62}, "ground_state": {"method": "r²SCAN", "program": "dft", "energy_above_hull_meV_per_atom": 33, "band_gap_eV": 1.47, "magnetic_order": "antiferromagnetic"}, "run_times": {"this_property": ["HSE06 single point with band energies (18 atoms, 24 k-points, bands at 4 k-points, spin-polarised): 2.3 min on 16 vCPUs (Intel Xeon)."]}}